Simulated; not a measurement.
{"series": "elimination from an adsorbed fragment, as the cover of the other sites changes (reaction: GeH₂* → Ge* + H₂(g); crystal: Si; face: (001)-2×1; top layers: with its top layer of Ge; bridging the two atoms of one dimer (Ge and Ge))", "what_changes": "the cover of the other sites", "about": "These values are gathered from the members' own records, and the series may have further members that aren't given here. A pair of members is compared in the methods that have both. The methods disagree on it if two put it in opposite orders, each by more than any stated margin, and it's otherwise too close to tell if one is within that margin. Signs are counted likewise. A percentage is null where the mean size is within the margin. Agreement between methods doesn't show that they're right.", "quantities": [{"quantity": "the reaction energy, in eV", "methods_and_checks": ["Plane-wave PAW DFT on slabs in the DFT code, with no zero-point terms. A learned potential proposed the structures, r²SCAN+rVV10 converged them, and any other method is a single point on those. This sort of step hasn't been checked against measurements. Where 17 of our saddles' energies from the gas were set against experiments, mostly for small molecules on silicon and metals, r²SCAN+rVV10 was off by 0.38 eV on average (70% of their mean size), and too low in 16. On the same structures the error was 0.30 eV (55%) in rev-vdW-DF2, 0.28 eV (51%) in RPBE. RPBE has no dispersion term, so can put a state that dispersion binds, as it does a large adsorbed molecule, far too high. The methods' agreement is therefore also counted without it."], "members": [{"member": "H", "r²SCAN+rVV10": 0.77, "HSE06-D3(BJ)": 0.75, "rev-vdW-DF2": 0.38, "RPBE": 0.33}, {"member": "none", "note": "Its own record lists a doubt.", "r²SCAN+rVV10": 0.71, "HSE06-D3(BJ)": 0.68, "rev-vdW-DF2": 0.31, "RPBE": 0.24}], "agreement": {"margin": 0.03, "all methods but RPBE": {"on_each_member's_sign": {"agree": 2, "disagree": 0}, "on_each_pair's_order": {"agree": 1, "disagree": 0}}, "all methods": {"on_each_member's_sign": {"agree": 2, "disagree": 0}, "on_each_pair's_order": {"agree": 1, "disagree": 0}}, "HSE06-D3(BJ) against r²SCAN+rVV10": {"on_each_member's_sign": {"agree": 2, "disagree": 0}, "on_each_pair's_order": {"agree": 1, "disagree": 0}, "mean_difference": -0.025, "mean_absolute_difference_as_percent_of_the_mean_size": 3.4, "mean_absolute_difference_in_changes_between_members_as_percent_of_their_mean_size": 16.7}, "rev-vdW-DF2 against r²SCAN+rVV10": {"on_each_member's_sign": {"agree": 2, "disagree": 0}, "on_each_pair's_order": {"agree": 1, "disagree": 0}, "mean_difference": -0.395, "mean_absolute_difference_as_percent_of_the_mean_size": 53.4, "mean_absolute_difference_in_changes_between_members_as_percent_of_their_mean_size": 16.7}, "RPBE against r²SCAN+rVV10": {"on_each_member's_sign": {"agree": 2, "disagree": 0}, "on_each_pair's_order": {"agree": 1, "disagree": 0}, "mean_difference": -0.455, "mean_absolute_difference_as_percent_of_the_mean_size": 61.5, "mean_absolute_difference_in_changes_between_members_as_percent_of_their_mean_size": 50.0}}}]}